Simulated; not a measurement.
{"formula": "SrPdSi", "space_group": "P2_13", "property": "surface energy and work function", "of": {"face": "(1 0 0)", "termination": "Pd, with Sr at 0.26 Å beneath it as cut"}, "method": {"name": "r²SCAN on a slab", "program": "dft", "known_error": "In our r²SCAN tests, work functions were 0.2 eV too low on average and up to 0.7 (37 faces of 16 crystals), and five elements' mean surface energies within 21% of measurement; compounds' are untested."}, "notes": ["The surface stress is rough: in our test on one face of a metal, it went from 0.8 to 1.9 N/m with the mesh and the thickness.", "The slab is bare and stoichiometric. A learned potential (PET-OMat) chose its cut and starting positions, from which r²SCAN relaxed it. A reconstruction may have been missed, and no other thickness was tried."], "caution": "The crystal's structure or ground state is in some doubt; see the notes after the results.", "structure": {"cell": {"a": 6.527}, "sites": [["Sr", "4a", 0.1196, 0.1196, 0.1196], ["Pd", "4a", 0.8404, 0.8404, 0.8404], ["Si", "4a", 0.4117, 0.4117, 0.4117]], "relaxed_in": "r²SCAN", "starting_structure": "a calculated one from the Materials Project", "slab": {"atoms": 24, "thickness_A": 13.1, "surface_cell": {"a": 6.53, "b": 6.53, "gamma": 90.0}}}, "values": {"surface_energy_J_per_m2": 1.14, "work_function_eV": 3.23, "tensile_surface_stress_averaged_over_directions_N_per_m": 0.5, "outer_atoms_move_out_from_slab_middle_A": {"Pd": -0.13}}, "ground_state": {"method": "r²SCAN", "program": "dft", "energy_above_hull_meV_per_atom": 0, "magnetic_order": "none"}, "notes_on_the_results": {"notes": ["The cut breaks 9.4 Sr–Pd (3.34 Å), 9.4 Sr–Si (3.30 to 3.35 Å), 9.4 Sr–Sr (4.00 Å) and 4.7 Pd–Si (2.35 Å) bonds per nm², for the two new faces together.", "Another cut of this face gives 1.17 J/m².", "The remaining notes are on the crystal's structure and ground state.", "Learned potentials relaxed some other structures of this formula and put them higher, and DFT didn't calculate them, so one may still be lower."]}, "run_times": {"this_property": ["The learned potential PET-OMat, first guess at the structure, which DFT may not use (12 atoms): 12 s on 4 vCPUs (AMD EPYC).", "The learned potential PET-OMat, screening and relaxations of candidate slabs, 4 runs (at most 112 atoms): from 65 s (1 face) to 4.6 min (9 faces) on 16 vCPUs (AMD EPYC), summing to 8.8 min.", "r²SCAN relaxation in a fixed cell, 5 runs (cell with vacuum): from 39 s (36 atoms, 16 k-points, 5 steps) to 4.1 min (72 atoms, 12 k-points, 5 steps) on 16 vCPUs, summing to 8.6 min.", "r²SCAN single point, 8 runs: from 33 s (12 atoms, 810 k-points) to 4.2 min (72 atoms, 24 k-points, cell with vacuum) on 16 vCPUs (AMD EPYC), summing to 12 min.", "r²SCAN single point (12 atoms, 648 k-points): 72 s on 4 vCPUs (AMD EPYC).", "Together these used 7.9 vCPU-hours.", "These runs were for 5 cuts of its faces together."]}}